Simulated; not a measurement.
{"material": "amorphous Hf₀.₆Ti₀.₄O₁.₄₅N₀.₃₆ on monolayer MoS₂", "family": "amorphous insulators on monolayer channels", "design": {"channel": "MoS2", "host": "Hf", "guest": "Ti", "share": 0.4, "nitrogen": 0.2}, "what": "one periodic stack of amorphous Hf₀.₆Ti₀.₄O₁.₄₅N₀.₃₆ and monolayer MoS₂, with two interfaces", "formula": "Hf24Mo12Ti16H8N16O60S24", "method": "A stack is periodic, with one perfect trigonal prismatic sheet of 12 formula units between the two faces of a film of the insulator. The film was melted and quenched alone by the learned potential PET-MAD, with every mass set to 25 u, and four hydrogens on each face, which extra anions balance (two H₂O in an oxide). Restraints kept it within 21 Å, the anions apart, and each hydrogen on an anion near its face. That potential, with D3's dispersion, laid the sheet on the film and set the stack's height. Then r²SCAN+rVV10 relaxed its atoms for up to about eight steps at Γ, and r²SCAN at one other k-point lined up the sheet and the film's middle by the potentials at their atoms. The insulator's edges are medians over 6 cells of the glass alone, which PET-MAD quenched and r²SCAN relaxed. They are from PBE0 with 1/ε∞ of exact exchange, in one snapshot of PET-MAD's zero-point and 300 K vibrations. The sheet is cut from the 2H crystal, as r²SCAN+rVV10 relaxes that. Its edges are the free sheet's in HSE06, each moved as spin–orbit coupling moves r²SCAN's. The code is our DFT code, but for the crystal, the spin–orbit shifts and the glass's ε∞, which are VASP's.", "check_against_measurements": {"summary": "This method failed its check, against 20 barriers for holes by photoemission on MoS₂ and WS₂ of one or more layers. A change of insulator was 1.31 eV off (root mean square), where 0.5 was allowed and predicting no change gives 1.28. The values were 1.0 eV off, and the worst, one each of TiO₂ and ZnO, 2.5 eV. Three changes of channel on silica were 0.95 eV off, against 0.57. Six conduction edges by internal photoemission were from 0.4 eV too low to 1.4 eV too high. These figures are from before hydrogen was tethered to the anions in the melt. The channel's gap, which the barrier for electrons subtracts, is unchecked, as are the density, the permittivity and the bonds.", "properties": {}}, "caveats": ["The barriers rest on the dipoles of the film's faces, which the potential and the assumed amount of hydrogen set, and the standard errors leave that out. The potential feels no long-range field, and nothing keeps a film unpolarised. So a stack's barriers are for the film's middle, between faces whose own can differ by 2 eV. An insulator that is grown on a sheet may meet it quite differently, and its screening of the sheet's gap isn't included.", "A stack has a gap if r²SCAN gives it over 0.3 eV at its one k-point. The others are averaged in, and the mean is unsound if they are the majority.", "By our own rule, a cell is partly crystallised if its cations' strongest Bragg peak is over half a perfect crystal's. Glassy ones have 0.15 to 0.4 of it, and some lie between.", "The hybrid's gaps of these glasses can miss those of real films by about 2 eV either way. Silica's is 9.9 eV against a measured 8.9 (Afanas'ev and Stesmans, 2000).", "The quick quench leaves defects in some films, such as molecules of water, or silicon with under four anions."], "against_photoemission": "This very pair wasn't compared. In the check's Hf₀.₆₄Al₀.₃₆O₁.₈₂ on multilayer MoS₂, the barrier for holes is 0.34 eV below one group's measured value. In the check's HfO₂ on multilayer MoS₂, the barrier for holes is 0.19 eV above the median of 2 series of measurements (whose values span 0.2 eV). Nitrogen moves the valence edge, and this design may miss by another amount.", "this_stack": {"electron_barrier_ev": 0.747, "hole_barrier_ev": 1.19, "r2scan_gap_at_one_k_point_ev": 2.004}, "mean_of_all_stacks": {"electron_barrier_ev": 1.142, "hole_barrier_ev": 0.796, "percent_with_a_gap": 100.0}, "partly_crystallised": false, "strongest_bragg_peak_of_the_cations": 0.311, "closest_pair_across_without_hydrogen": {"atoms": "S–N", "angstrom": 3.01}, "hydrogens_on_no_anion": 0, "oxygens_with_two_or_more_hydrogens": 0, "quench_ps": 15.0, "structure_from_learned_potential": {"lattice_angstrom": [[11.0, 0.0, 0.0], [-5.5, 9.526, 0.0], [0.0, 0.0, 23.176]], "sites_fractional": [["Mo", 0.185, 0.6889, 0.0696], ["S", 0.8515, 0.3564, 0.0027], ["S", 0.8519, 0.3565, 0.1367], ["Mo", 0.352, 0.0222, 0.0711], ["S", 0.0178, 0.692, 0.0043], ["S", 0.0186, 0.6892, 0.1374], ["Mo", 0.1862, 0.1903, 0.0717], ["S", 0.8519, 0.855, 0.0031], ["S", 0.8503, 0.8566, 0.1374], ["Mo", 0.3524, 0.522, 0.0708], ["S", 0.0209, 0.1896, 0.0027], ["S", 0.0171, 0.1896, 0.1374], ["Mo", 0.5176, 0.8549, 0.0694], ["S", 0.1862, 0.522, 0.0029], ["S", 0.1844, 0.5223, 0.1369], ["Mo", 0.5189, 0.3558, 0.0715], ["S", 0.1863, 0.025, 0.0051], ["S", 0.186, 0.0235, 0.1386], ["Mo", 0.6843, 0.6887, 0.0703], ["S", 0.3536, 0.3551, 0.0053], ["S", 0.3526, 0.3567, 0.1387], ["Mo", 0.8521, 0.0226, 0.0694], ["S", 0.5179, 0.6875, 0.003], ["S", 0.5185, 0.6901, 0.1371], ["Mo", 0.685, 0.1889, 0.0696], ["S", 0.351, 0.8565, 0.0027], ["S", 0.3505, 0.8534, 0.1362], ["Mo", 0.8507, 0.5226, 0.0701], ["S", 0.5174, 0.1895, 0.0035], ["S", 0.52, 0.1883, 0.1379], ["Mo", 0.0187, 0.8576, 0.0713], ["S", 0.6835, 0.5216, 0.0033], ["S", 0.6855, 0.5236, 0.1378], ["Mo", 0.0184, 0.3556, 0.0696], ["S", 0.685, 0.0223, 0.0022], ["S", 0.6851, 0.022, 0.136], ["Hf", 0.5412, 0.2577, 0.5986], ["Hf", 0.0563, 0.7206, 0.485], ["O", 0.1052, 0.8866, 0.4255], ["N", 0.8686, 0.7406, 0.49], ["O", 0.2593, 0.3729, 0.5279], ["O", 0.6713, 0.4195, 0.6575], ["O", 0.0495, 0.2319, 0.7479], ["O", 0.6842, 0.9894, 0.7716], ["O", 0.9529, 0.1259, 0.3447], ["Ti", 0.1575, 0.4145, 0.7026], ["O", 0.1322, 0.9085, 0.8859], ["O", 0.9048, 0.0639, 0.8434], ["N", 0.7246, 0.2347, 0.7328], ["Hf", 0.0486, 0.5077, 0.5829], ["O", 0.5482, 0.9277, 0.6356], ["Hf", 0.3452, 0.7164, 0.461], ["O", 0.1391, 0.3831, 0.4286], ["O", 0.1788, 0.9096, 0.7225], ["O", 0.4083, 0.7899, 0.3744], ["Ti", 0.0341, 0.4703, 0.4104], ["Hf", 0.2294, 0.9794, 0.6216], ["O", 0.9818, 0.4261, 0.3385], ["Ti", 0.7652, 0.6025, 0.5414], ["O", 0.7862, 0.8134, 0.3785], ["O", 0.809, 0.2185, 0.2578], ["O", 0.2494, 0.8096, 0.6293], ["O", 0.015, 0.9366, 0.6332], ["O", 0.7236, 0.2271, 0.8506], ["N", 0.3371, 0.4919, 0.7334], ["O", 0.7747, 0.4693, 0.775], ["Ti", 0.4002, 0.7517, 0.6408], ["O", 0.6178, 0.6305, 0.5107], ["O", 0.4823, 0.3435, 0.7481], ["O", 0.1944, 0.5728, 0.6492], ["Hf", 0.5856, 0.9682, 0.5395], ["O", 0.1559, 0.6716, 0.413], ["O", 0.5775, 0.6961, 0.8113], ["O", 0.7847, 0.7327, 0.6005], ["Ti", 0.6189, 0.1451, 0.271], ["N", 0.6706, 0.1315, 0.3496], ["O", 0.104, 0.714, 0.7973], ["O", 0.0649, 0.1281, 0.5518], ["Ti", 0.8657, 0.2264, 0.3325], ["O", 0.5911, 0.3936, 0.8559], ["O", 0.1517, 0.1542, 0.4372], ["Ti", 0.8102, 0.4173, 0.6995], ["Hf", 0.0105, 0.2055, 0.4795], ["N", 0.8517, 0.7512, 0.8339], ["O", 0.336, 0.8979, 0.4824], ["Ti", 0.8369, 0.1881, 0.6013], ["O", 0.1386, 0.3088, 0.6397], ["O", 0.3687, 0.3737, 0.3589], ["O", 0.0638, 0.4979, 0.746], ["O", 0.9474, 0.609, 0.5646], ["Hf", 0.2823, 0.0599, 0.473], ["Hf", 0.5509, 0.0279, 0.7135], ["O", 0.1686, 0.6133, 0.5162], ["Hf", 0.8353, 0.1917, 0.7954], ["O", 0.4268, 0.7439, 0.5519], ["Ti", 0.6255, 0.2822, 0.8071], ["Hf", 0.3406, 0.1402, 0.737], ["Hf", 0.5038, 0.4867, 0.6854], ["O", 0.6574, 0.3726, 0.3963], ["O", 0.8777, 0.2682, 0.4334], ["O", 0.2166, 0.7776, 0.299], ["O", 0.187, 0.0986, 0.7993], ["Ti", 0.2003, 0.8915, 0.3551], ["O", 0.9126, 0.3724, 0.6457], ["Hf", 0.9295, 0.9188, 0.5472], ["O", 0.6716, 0.4011, 0.5304], ["N", 0.2846, 0.3486, 0.878], ["Hf", 0.0611, 0.8702, 0.807], ["Ti", 0.3116, 0.3683, 0.431], ["Hf", 0.8706, 0.759, 0.6787], ["O", 0.5312, 0.2465, 0.2812], ["Hf", 0.4739, 0.2661, 0.3604], ["Hf", 0.6826, 0.572, 0.8106], ["O", 0.4087, 0.2727, 0.4524], ["N", 0.9261, 0.9248, 0.7388], ["N", 0.5835, 0.87, 0.4595], ["O", 0.7781, 0.0074, 0.5592], ["O", 0.5883, 0.1173, 0.4774], ["O", 0.1188, 0.9051, 0.5375], ["O", 0.9537, 0.6371, 0.6871], ["O", 0.1049, 0.9599, 0.3211], ["Hf", 0.5301, 0.9949, 0.4043], ["Hf", 0.1134, 0.2188, 0.8323], ["O", 0.9152, 0.5151, 0.456], ["Ti", 0.7237, 0.8057, 0.45], ["O", 0.9637, 0.3164, 0.5432], ["N", 0.4369, 0.1027, 0.6661], ["O", 0.483, 0.6404, 0.6375], ["Hf", 0.1626, 0.7133, 0.7127], ["Hf", 0.7801, 0.8817, 0.8016], ["O", 0.0199, 0.3436, 0.8394], ["O", 0.8657, 0.089, 0.6634], ["Hf", 0.4401, 0.5569, 0.5502], ["O", 0.3941, 0.5614, 0.4577], ["O", 0.6858, 0.6408, 0.7219], ["Ti", 0.4032, 0.656, 0.7796], ["N", 0.8868, 0.9847, 0.4646], ["N", 0.3383, 0.1401, 0.5605], ["N", 0.4961, 0.9583, 0.2493], ["O", 0.278, 0.6181, 0.8377], ["O", 0.996, 0.555, 0.8916], ["Hf", 0.7311, 0.3255, 0.4619], ["O", 0.4705, 0.0952, 0.7842], ["N", 0.3885, 0.7852, 0.7263], ["N", 0.6706, 0.1708, 0.5847], ["Ti", 0.0158, 0.0878, 0.6878], ["Ti", 0.0885, 0.5405, 0.8305], ["O", 0.2204, 0.1491, 0.6689], ["Hf", 0.9824, 0.9833, 0.3821], ["Ti", 0.2533, 0.2578, 0.5877], ["N", 0.3693, 0.0497, 0.3832], ["N", 0.4459, 0.3991, 0.6053], ["H", 0.1394, 0.6866, 0.2887], ["H", 0.3392, 0.7624, 0.3429], ["H", 0.5275, 0.887, 0.243], ["H", 0.3897, 0.9071, 0.2515], ["H", 0.3743, 0.3438, 0.8806], ["H", 0.9909, 0.6386, 0.8997], ["H", 0.297, 0.4329, 0.9004], ["H", 0.228, 0.9702, 0.8974]]}, "structure_after_r2scan": {"lattice_angstrom": [[11.0, 0.0, 0.0], [-5.5, 9.526, 0.0], [0.0, 0.0, 23.176]], "sites_fractional": [["Mo", 0.2568, 0.6873, 0.0691], ["S", 0.9226, 0.353, 0.0026], ["S", 0.9253, 0.3551, 0.1375], ["Mo", 0.4245, 0.021, 0.0708], ["S", 0.0904, 0.6897, 0.0029], ["S", 0.091, 0.6873, 0.1374], ["Mo", 0.2578, 0.1884, 0.0701], ["S", 0.9234, 0.854, 0.0034], ["S", 0.9239, 0.8543, 0.1381], ["Mo", 0.4239, 0.5209, 0.0698], ["S", 0.0896, 0.186, 0.0025], ["S", 0.0908, 0.1882, 0.1375], ["Mo", 0.5905, 0.8541, 0.0699], ["S", 0.2568, 0.5207, 0.0022], ["S", 0.2567, 0.521, 0.1369], ["Mo", 0.5913, 0.3546, 0.0711], ["S", 0.2592, 0.022, 0.0034], ["S", 0.2574, 0.0218, 0.138], ["Mo", 0.7573, 0.6875, 0.0706], ["S", 0.4257, 0.3542, 0.0031], ["S", 0.4236, 0.3551, 0.1378], ["Mo", 0.9235, 0.0205, 0.0706], ["S", 0.5913, 0.6876, 0.0025], ["S", 0.5898, 0.6875, 0.1376], ["Mo", 0.7578, 0.1874, 0.0709], ["S", 0.4245, 0.8554, 0.0023], ["S", 0.422, 0.8515, 0.1364], ["Mo", 0.924, 0.5209, 0.0699], ["S", 0.5914, 0.1881, 0.0036], ["S", 0.5915, 0.1873, 0.1387], ["Mo", 0.0908, 0.8551, 0.0706], ["S", 0.7567, 0.5207, 0.0029], ["S", 0.7585, 0.5214, 0.138], ["Mo", 0.09, 0.3538, 0.0697], ["S", 0.7577, 0.0214, 0.0029], ["S", 0.7565, 0.0198, 0.1381], ["Hf", 0.5209, 0.2578, 0.5965], ["Hf", 0.0364, 0.7186, 0.4848], ["O", 0.0836, 0.8837, 0.4245], ["N", 0.8481, 0.7352, 0.4896], ["O", 0.2391, 0.3727, 0.5269], ["O", 0.654, 0.4205, 0.6552], ["O", 0.0291, 0.233, 0.7483], ["O", 0.6664, 0.9897, 0.7703], ["O", 0.9265, 0.1233, 0.3486], ["Ti", 0.1338, 0.4158, 0.7032], ["O", 0.0925, 0.9253, 0.8856], ["O", 0.8845, 0.0616, 0.8441], ["N", 0.7068, 0.2351, 0.732], ["Hf", 0.0285, 0.5067, 0.5828], ["O", 0.5284, 0.9247, 0.6355], ["Hf", 0.3272, 0.7183, 0.4608], ["O", 0.116, 0.3765, 0.4287], ["O", 0.1587, 0.9117, 0.7216], ["O", 0.3893, 0.7933, 0.3747], ["Ti", 0.0177, 0.4708, 0.4116], ["Hf", 0.2068, 0.9793, 0.6217], ["O", 0.9646, 0.4288, 0.3393], ["Ti", 0.7429, 0.5986, 0.5403], ["O", 0.7632, 0.8121, 0.3782], ["O", 0.7893, 0.2174, 0.2607], ["O", 0.2306, 0.8125, 0.6285], ["O", 0.9911, 0.933, 0.6348], ["O", 0.7125, 0.2293, 0.8488], ["N", 0.3129, 0.4961, 0.7346], ["O", 0.7466, 0.467, 0.773], ["Ti", 0.3756, 0.7521, 0.6402], ["O", 0.5975, 0.6328, 0.51], ["O", 0.4571, 0.3473, 0.7467], ["O", 0.1696, 0.5777, 0.6514], ["Hf", 0.5669, 0.9701, 0.5402], ["O", 0.138, 0.6692, 0.4135], ["O", 0.5533, 0.6959, 0.812], ["O", 0.7643, 0.7311, 0.5995], ["Ti", 0.602, 0.1492, 0.2732], ["N", 0.6527, 0.1527, 0.3543], ["O", 0.0876, 0.7198, 0.7987], ["O", 0.0447, 0.1268, 0.553], ["Ti", 0.8479, 0.2318, 0.3356], ["O", 0.5695, 0.3888, 0.8557], ["O", 0.129, 0.1497, 0.4379], ["Ti", 0.7894, 0.4176, 0.6987], ["Hf", 0.9872, 0.2021, 0.4807], ["N", 0.8244, 0.7414, 0.8298], ["O", 0.3163, 0.8996, 0.4818], ["Ti", 0.8189, 0.1887, 0.6027], ["O", 0.1305, 0.3241, 0.6384], ["O", 0.3433, 0.3711, 0.3579], ["O", 0.0373, 0.4986, 0.7474], ["O", 0.9264, 0.6059, 0.5641], ["Hf", 0.2602, 0.0604, 0.4729], ["Hf", 0.5327, 0.0301, 0.7118], ["O", 0.1488, 0.6111, 0.5161], ["Hf", 0.8201, 0.1914, 0.7923], ["O", 0.4076, 0.7455, 0.5505], ["Ti", 0.6092, 0.2807, 0.8075], ["Hf", 0.3225, 0.1429, 0.7367], ["Hf", 0.4749, 0.4867, 0.6838], ["O", 0.6341, 0.3869, 0.3945], ["O", 0.8585, 0.2687, 0.4332], ["O", 0.1994, 0.7834, 0.2982], ["O", 0.1633, 0.1009, 0.795], ["Ti", 0.1814, 0.8979, 0.3539], ["O", 0.8974, 0.3723, 0.6469], ["Hf", 0.9099, 0.9152, 0.5477], ["O", 0.6523, 0.3973, 0.5273], ["N", 0.2713, 0.3491, 0.8769], ["Hf", 0.0364, 0.8704, 0.8059], ["Ti", 0.2897, 0.3667, 0.4305], ["Hf", 0.8426, 0.7538, 0.6789], ["O", 0.5076, 0.2443, 0.2794], ["Hf", 0.453, 0.2701, 0.3583], ["Hf", 0.649, 0.5642, 0.8087], ["O", 0.3871, 0.2725, 0.4515], ["N", 0.9017, 0.92, 0.7402], ["N", 0.5651, 0.8731, 0.4592], ["O", 0.7603, 0.0116, 0.5591], ["O", 0.5703, 0.1205, 0.4778], ["O", 0.0964, 0.9037, 0.5371], ["O", 0.9319, 0.6391, 0.6877], ["O", 0.0848, 0.9659, 0.3212], ["Hf", 0.5102, 0.9995, 0.4041], ["Hf", 0.0938, 0.2173, 0.8341], ["O", 0.8956, 0.5147, 0.4547], ["Ti", 0.6997, 0.8039, 0.4496], ["O", 0.9438, 0.3154, 0.5435], ["N", 0.4154, 0.1029, 0.6653], ["O", 0.453, 0.6351, 0.6357], ["Hf", 0.1413, 0.7164, 0.7136], ["Hf", 0.7552, 0.8794, 0.8044], ["O", 0.0068, 0.345, 0.8396], ["O", 0.8509, 0.0907, 0.6646], ["Hf", 0.4186, 0.5566, 0.5491], ["O", 0.3725, 0.5607, 0.4563], ["O", 0.6558, 0.6382, 0.7198], ["Ti", 0.38, 0.6591, 0.7808], ["N", 0.8658, 0.9802, 0.4659], ["N", 0.3167, 0.1396, 0.5604], ["N", 0.4911, 0.9546, 0.259], ["O", 0.2551, 0.6207, 0.8387], ["O", 0.9619, 0.5502, 0.8892], ["Hf", 0.7084, 0.3274, 0.456], ["O", 0.4528, 0.0982, 0.7829], ["N", 0.3672, 0.7877, 0.7262], ["N", 0.6505, 0.1686, 0.5877], ["Ti", 0.9956, 0.0807, 0.6908], ["Ti", 0.0654, 0.5401, 0.8308], ["O", 0.1987, 0.1514, 0.6683], ["Hf", 0.9594, 0.9806, 0.3831], ["Ti", 0.2323, 0.2588, 0.5873], ["N", 0.3491, 0.0533, 0.383], ["N", 0.4283, 0.4, 0.603], ["H", 0.1245, 0.6986, 0.2817], ["H", 0.3195, 0.7648, 0.3437], ["H", 0.5329, 0.8906, 0.2564], ["H", 0.3848, 0.8954, 0.2562], ["H", 0.3582, 0.341, 0.8832], ["H", 0.9414, 0.6253, 0.8954], ["H", 0.2819, 0.4325, 0.8998], ["H", 0.1793, 0.988, 0.9048]]}, "definitions": "The barrier for holes is the channel's valence edge less the insulator's, and that for electrons is the insulator's conduction edge less the channel's. By our own rule, the glass's valence edge passes over one filled level for every 20 anions, which in oxides usually puts it 0.2 to 0.7 eV under the highest, and with nitrogen can put it further. Its conduction edge passes over up to as many empty levels that are spread over fewer than ten atoms.", "run_times": ["r²SCAN and HSE06 on the channel in our DFT code, 2 runs (3 to 12 atoms): 8 to 30 s each on 16 vCPUs (AMD EPYC, Intel Xeon).", "melt, quench and vibrations of the glass with PET-MAD, 6 runs (104 atoms): 2,170 to 2,314 s each on 4 vCPUs (AMD EPYC).", "r²SCAN relaxation of the glass in our DFT code, 6 runs (104 atoms): 270 to 651 s each on 16 vCPUs (AMD EPYC, Intel Xeon).", "levels of the glass in our DFT code, once with HSE06 and twice with dielectric-dependent PBE0, 6 runs (104 atoms): 491 to 787 s each on 16 vCPUs (AMD EPYC).", "melt and quench of the film with PET-MAD, 16 runs (124 atoms): 1,857 to 2,975 s each on 4 vCPUs (AMD EPYC).", "relaxation of the sheet on the film with PET-MAD and D3, 16 runs (160 atoms): 439 to 855 s each on 4 vCPUs (AMD EPYC).", "r²SCAN+rVV10 relaxation of the stack in our DFT code, 16 runs (160 atoms): 104 to 198 s each on 16 vCPUs (AMD EPYC, Intel Xeon)."]}